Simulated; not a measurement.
{"formula": "TlAuH2F8", "space_group": "P-1", "property": "relaxed structure and formation energy", "method": {"name": "r²SCAN+rVV10", "program": "dft", "known_error": "On layered crystals in our tests, it missed measured formation enthalpies by 0.08 eV per atom and volumes by 1.9% on average; but in 131 F-rich crystals, r²SCAN+rVV10, mostly without a U, made every volume smaller than the measured one, by 6% on average. Its competing phases and elements may have used any of our builds. Put on one zero, their energies agreed within 0.13 meV per atom in nine of ten, but about one magnetic run in fifty ended in another state."}, "notes": ["The values with spin–orbit coupling rest on a further run, with no atom moved. All the others leave it out.", "The hull is built from a list of measured and predicted phases of these elements, in the same method. Most of those were relaxed by a learned potential and then loosely by DFT, which in a few left the potential's cell as it was.", "In our tests the cohesive energies of 22 transition metals missed by 0.4 eV per atom on average, and a compound carries its elements' errors in proportion.", "Without spin–orbit coupling, which lowers free atoms of Tl, Pb, Bi and Po, the cohesive energy is too high.", "A label such as F1 counts that element's sites, in the structure's order.", "The formation energy is relative to hcp Tl, fcc Au, H₂ molecules and F₂ molecules.", "Our list of phases has no other structure of this formula, so none was compared."], "caution": "Some of these results are doubtful; see the notes after them.", "values": {"formation_energy_eV_per_atom": -1.584, "energy_above_hull_meV_per_atom": 56, "cohesive_energy_eV_per_atom": 3.08, "band_gap_eV": 0.67, "gap_is_direct": false, "least_direct_gap_eV": 0.94, "density_g_per_cm3": 6.85, "volume_Å3_per_atom": 11.22, "magnetic_order": "none", "formation_energy_with_spin_orbit_eV_per_atom": -1.582, "band_gap_with_spin_orbit_eV": 0.6, "least_direct_gap_with_spin_orbit_eV": 0.84, "dimensions_of_bonding": 2, "is_polar": false, "nearest_neighbours_Å": {"H–F": 0.97, "Au–F": 1.92, "Tl–F": 2.03}, "neighbours": {"Tl": "8 F (2 at 2.03 and 6 at 2.33 to 2.54 Å, the nearest two 180° apart)", "Au": "6 F (2 at 1.92, 2 at 1.99 and 2 at 2.69 Å) [AuF₄ square; 2 more F at 2.90 Å]", "H": "1 F at 0.97 Å, facing 1 F at 1.55 Å (F–H···F 174°)", "F1": "1 H at 1.55 Å (bonded to another atom), 1 Au at 1.99 Å and 1 Tl at 2.49 Å (Au–F–Tl 128°)", "F2": "1 H at 0.97 Å and 1 Tl at 2.33 Å", "F3": "2 Au at 1.92 and 2.69 Å (112° apart)", "F4": "2 Tl at 2.03 and 2.54 Å (114° apart)"}, "shortest_distances_of_other_pairs_Å": {"Tl–Tl": 3.84, "Au–Au": 3.84}, "lowest_mixture_of_other_formulas": [{"formula": "TlAuF6", "space_group": "P4_12_12", "share_of_atoms": 0.667, "formation_energy_eV_per_atom": -1.621, "structure_is_from": "the Materials Project"}, {"formula": "HF", "space_group": "Cmc2_1", "share_of_atoms": 0.333, "formation_energy_eV_per_atom": -1.678, "structure_is_from": "our own calculations"}], "energy_above_that_mixture_meV_per_atom": 56}, "structure": {"cell": {"a": 3.843, "b": 4.59, "c": 8.053, "alpha": 98.02, "beta": 93, "gamma": 106.01}, "sites": [["Tl", "1a", 0, 0, 0], ["Au", "1b", 0, 0, 0.5], ["H", "2i", 0.5142, 0.4829, 0.7516], ["F", "2i", 0.168, 0.2066, 0.7356], ["F", "2i", 0.2549, 0.3604, 0.2395], ["F", "2i", 0.296, 0.7341, 0.5346], ["F", "2i", 0.3296, 0.7226, 0.0046]], "relaxed_in": "r²SCAN+rVV10", "before_relaxation": {"source": "a calculated one from the Alexandria database", "space_group": "P-1", "cell": {"a": 3.722, "b": 5.021, "c": 8.953, "alpha": 102.62, "beta": 94.48, "gamma": 109.47}, "sites": [["Tl", "1a", 0, 0, 0], ["Au", "1b", 0, 0, 0.5], ["H", "2i", 0.4885, 0.4844, 0.7474], ["F", "2i", 0.1672, 0.2583, 0.7185], ["F", "2i", 0.2499, 0.3373, 0.2299], ["F", "2i", 0.2908, 0.7687, 0.5584], ["F", "2i", 0.3639, 0.7556, 0.0362]]}}, "notes_on_the_results": {"notes": ["DFT reaches this structure both by itself and after a learned potential has taken the relaxation's first steps. No distortion of lower symmetry was looked for, except any that an order of spins or orbitals brings, so the crystal may be unstable against one.", "With a gap as narrow as this crystal's, r²SCAN+rVV10 can put the wrong valley lowest, as it does in Ge.", "Through its 8 F, Tl shares edges with 2 Tl, and corners with 2 Au. Through its 6 F, Au shares edges with 2 Au, and corners with 2 Tl.", "The strongest bonds, judged by their lengths, form layers, and the shortest contact between those is H–F at 1.55 Å. Between atoms other than H it is F–F at 2.51 Å.", "No moments survive from a start with parallel spins.", "The band gap is indirect, from the zone-boundary point k = (0, 0.5, 0) to Γ. The least direct gap lies at Γ. Here k is in the reciprocal axes of the conventional cell.", "In our tests on compounds of Rh, Ir, Pd, Pt or Au with oxygen or a halogen, so narrow a gap in r²SCAN+rVV10 was typically 45 to 65% narrower than HSE06's, which may itself be too wide."]}, "run_times": {"relaxation_and_ground_state": ["The learned potential PET-MAD, first guess at the structure, which DFT may not use (12 atoms): 14 s on 4 vCPUs (AMD EPYC).", "r²SCAN+rVV10 single point, 4 runs (12 atoms): from 8 s (72 k-points, spin-polarised) to 17 s (320 k-points) on 16 vCPUs (Intel Xeon), summing to 46 s.", "r²SCAN+rVV10 single point (12 atoms, 100 k-points): 9 s on 4 vCPUs (Intel Xeon).", "r²SCAN+rVV10 relaxation, 5 runs (12 atoms): from 7 s (144 k-points, 2 steps) to 53 s (280 k-points, 15 steps) on 16 vCPUs (Intel Xeon), summing to 92 s.", "r²SCAN+rVV10 single point with band energies, 2 runs (12 atoms, 168 k-points): 10 s (bands at 455 k-points) and 10 s (bands at 37 k-points) on 16 vCPUs (Intel Xeon).", "r²SCAN+rVV10+SOC single point with band energies (12 atoms, 100 k-points, bands at 14 k-points): 9 s on 16 vCPUs (Intel Xeon).", "Together these used 46 vCPU-minutes."]}}